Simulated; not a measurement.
{"formula": "CsGdMgTe3", "space_group": "Cmcm", "property": "Bader charges", "method": {"name": "r²SCAN+rVV10, with Bader's analysis of the density", "program": "our DFT code", "known_error": "In our tests on over 100 crystals, our DFT code's and VASP's mean charges of an element differed by 0.01 e in the median, and by about 0.3 e at most, in perchlorates, where our DFT code's match a calculation with all the electrons."}, "notes": ["Sites are numbered by element in the order of the structure's list, and are given only where an element's atoms differ by 0.05 e or more.", "A Bader charge is not an oxidation state: in a salt it's usually smaller, and in an alloy it also counts how the atoms share the space.", "Our own script averages the atoms' charges, and gives any maximum of the density on a bond between two like atoms of a non-metal or metalloid to those atoms.", "The values leave out spin–orbit coupling.", "The remaining notes are on the crystal's structure and ground state.", "The gap in r²SCAN+rVV10 is typically 20 to 30% too narrow, by our tests.", "With spin–orbit coupling a gap in r²SCAN+rVV10 is usually too narrow, so it needn't be nearer the real one than the gap without.", "r²SCAN+rVV10 can choose the wrong magnetic order, or give one to a crystal that really has none."], "caution": "The crystal's structure or ground state is in some doubt; see the notes after the results.", "values": {"mean_charges_e": {"Cs": 0.79, "Gd": 1.77, "Mg": 1.59, "Te": -1.38}, "charges_of_unlike_sites_e": {"Te1": -1.45, "Te2": -1.35}, "mean_basin_volumes_Å3": {"Cs": 40.1, "Gd": 18.9, "Mg": 7.1, "Te": 53.0}}, "structure": {"cell": {"a": 4.534, "b": 16.693, "c": 11.898}, "sites": [["Cs", "4c", 0, 0.2558, 0.25], ["Gd", "4a", 0, 0, 0], ["Mg", "4c", 0, 0.5395, 0.25], ["Te", "4c", 0, 0.9397, 0.25], ["Te", "8f", 0, 0.3758, 0.5515]], "relaxed_in": "r²SCAN+rVV10", "starting_structure": "a calculated one, made by putting other elements into a structure from the Materials Project or the Crystallography Open Database and relaxing it with the learned potential PET-OMat"}, "ground_state": {"method": "r²SCAN+rVV10", "program": "our DFT code", "energy_above_hull_meV_per_atom": 0, "magnetic_order": "antiferromagnetic"}, "notes_on_the_results": {"notes": ["The remaining notes are on the crystal's structure and ground state.", "The ground state's band edges weren't searched for again with spin–orbit coupling, so its gap with that may be too wide."]}, "run_times": {"this_property": ["Our DFT code, r²SCAN+rVV10 single point with Bader charges (24 atoms, 48 k-points, spin-polarised): 3.0 min on 16 vCPUs (AMD EPYC)."]}}